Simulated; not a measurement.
{"film": "W", "face": "W(110)", "precursor": "WCl6", "co_reactants": ["CH3CH2OH"], "about": "A calculated cycle of thermal atomic layer deposition (ALD), in growth on one face of the film itself, so it says nothing of nucleation on another material. Its values are calculated, and use a measurement only where they say so. The precursor and the process may never have been tried, and volatility wasn't calculated. * marks an adsorbed species, (g) a gas and (s) a solid. Formulas show which atoms are joined, and no multiple bonds.", "caveat": "In rev-vdW-DF2's tests of this slab with Cl, CO and an adatom, a finer k-mesh than the energies' moved an energy of adsorption by up to 0.04 eV (2.1%), a wider cell (where the site was the same) by 0.010 eV (0.5%), and more held layers by 0.02 eV (0.8%), where the percentages are of those energies' mean size.", "series": ["Thermal ALD on W(110) with CH3CH2OH, in which the metal's precursor changes", "Thermal ALD on W(110) from WCl6, in which the co-reactant changes", "Thermal ALD from WCl6 and CH3CH2OH, in which the film or its face changes"], "conditions": "WCl6 at 10 Pa for 2 s, then CH3CH2OH at 100 Pa for 10 s, each followed by 5 s in vacuum.", "method": {"slab": "The slab was cut from the crystal at rev-vdW-DF2's lattice (a = 3.172 Å), and is 6.7 Å thick, with its lowest 50% of atoms held.", "dft": "Plane-wave PAW DFT in our DFT code. Each adsorbed fragment and each step was calculated alone on a slab about 11 to 14 Å wide. Learned potentials proposed poses and paths, and rev-vdW-DF2 gave the structures and the adsorbates' harmonic vibrations. r²SCAN+rVV10, optB88-vdW and RPBE are single points on those. optB88-vdW is close kin to rev-vdW-DF2, so their agreement shows little. RPBE has no dispersion, and can leave a molecule unbound on those structures, which acts as a false barrier to its landing, so its kinetics means little for bulky precursors.", "network": "The steps were listed by rule: the loss of each ligand, the scissions of small fragments, chosen transfers of H and of ligands, and the ways to volatile products. A step outside that list may be faster. A metal complex or silane that any of our cycles doses is taken only in the pose in which it lands, even where a step makes it on the face. Some have a form that is lower by 0.2 to about 2 eV, so such a step can be far too slow. A larger ligand breaks down only by the one or two routes that a rough search with the learned potential PET-MAD found easiest, and takes H in one order. That choice matters: for one Ru precursor, adding other cycles' carbon fragments cut the growth 7 to 600 times, and the precursor's own deposition thousands of times.", "rates": "Harmonic transition-state theory, on the adsorbates' own modes less a saddle's lowest, with those under 50 cm⁻¹ raised to that, and ideal gases with their full entropy. There's no tunnelling, and equivalent paths count once. Diffusion and a molecule's landing in its adsorbed state are assumed to have no barrier. An atom joins or leaves a solid, with no barrier, as a bare adatom. On a flat face a lone one usually lies well above the solid, so the last ligand may leave more easily at a real step or island. A metal atom can also do so with one of the face's O, as at a kink, and in a further run with one halogen. Either can give etching, which may or may not be real. Where DFT's layers of a compound film's own elements, or of Al or Zn, gather into islands, atoms also pass straight between those and the solids, which can speed etching as well as growth, though a step's values are a lone adatom's. Other atoms first have to leave theirs.", "simulation": "Our own mean-field rate equations, with 15 sites a nm² and nothing fitted to measurements, ran from the clean face for up to 100 cycles. Residues can go on building up for thousands, so even a growth that isn't marked as still changing may later fall, or stop. By-products never return, one with a metal, Si or B but no C or H leaves no faster than its vapour pressure in that functional allows (where it isn't also a reactant, and the calculated solids and 100 Pa of O2 can make it up; RPBE's is often many powers of ten above the others', and can give false etching), and the face keeps its structure. In a cycle, residues stay on top and block the face, and a solid that their chemical potentials favour is only noted. The precursor was also run by itself, on the steps that all its cycles on this face share, and once more with its metal's carbides, nitrides, oxides and phosphides free to grow and one atomic layer of the film within reach. Any carbon of its own can also become graphite, with no barrier, in a third such run, and in no other. In those three its own O, and its N except on a nitride, are crowded as its other fragments are. No other solid has a surface of its own, so the model can miss the growth of an oxide that ends a real window. The cycles ended sooner only where they repeated exactly, or were very slow to integrate. Any others are marked as still changing if their deposit varied by over 5% plus 0.005 atoms a nm² in the last 30, unless they swing. A swing's mean can depend on the time steps. Bare foreign adatoms that are under 1e-20 a site name no solid, unless the face also holds islands of them, or bare carbon chains.", "crowding": "A fragment's binding weakens as in DFT's layers of it, or of one with the same two or more atoms other than H, and steeply beyond the densest, which a small cell can make too sharp for a large ligand. Any other, and NH3, is raised by the layer's spreading pressure times its van der Waals footprint, and if it's volatile by at most its binding. Any attraction in DFT's layers is left out, unless single atoms gather into islands. A gas with a calculated vapour pressure counts as volatile above 1e-4 Pa, a sharp switch that can itself start or stop the growth. Only this cycle's own layers lend their curves, so another cycle on this face may crowd the same fragment differently. A molecule that may lie on top of the layer takes almost no room, so one that evaporates slowly can pile up past a layer. A metal complex's saddle is raised as its reactants are, and any other by the mean of its two sides. There are no hydrogen bonds between unlike species, so NH3 and H2O are hindered too much. In 5678 of our rev-vdW-DF2 calculations of a fragment or a saddle in a layer of another, made after this rule was chosen, the mean rise was 0.52 eV, and 0.80 eV by this rule, whose mean error was 0.50 eV (77% of the rises' mean size). 40% of those layers were of O, CO, Cl or F, and 75% on pure metals. A full layer can jam, since a step's products need their whole size in it, which can give a false lack of growth. Growth can be very sensitive to those sizes: making one residue 7% smaller cut one cycle's a hundredfold, and giving fragments that differ only in H their own sizes, in place of one, moved some onsets by over 200 K, in several functionals alike. The model also assumes that H crowds only H, that bare metal atoms crowd only each other, that a co-reactant's own O, N, halogen, Si, B, Al or Zn species crowd only each other (but for O beside a halide or oxide precursor), and that all the rest crowd each other. In DFT's layers those groups do crowd each other. The assumption stands in for a real layer's defects and for reactions on top of it, so the groups' amounts can add up to more than a real face holds. One further run has a single group. Where a layer was calculated in two cells, and its lone fragment binds more strongly in the wider one than in the narrower, that gain is left out, as is any smaller repulsion."}, "checks_against_measurements": ["This model missed our pass mark against published processes (70% of each outcome right, and temperatures within 50 K, better than guessing their median and 75% in order). So did an earlier version, whose cases guided its changes. It ran at its own doses, on flat faces, and is fitted to no case, but wasn't built blind to any. Growth counted, self-limited or not, at any temperature that the paper tried, unless one foreign solid stayed favoured. The figures are rev-vdW-DF2's. Its new cases are too few for a pass. Of 6 processes that grew the metal, it grew it in 3, but all of those are just old cases with one more dose. In 6 that grew an oxide or a nitride, it grew no metal, but nothing else either. For 7 precursors, its temperatures of decomposition were a mean 219 K from the published ones (42% of the absolute temperature; +162 K with its sign), or 120 K (23%; +40 K) if their carbon can become graphite, against 85 K for guessing their median. Many of the published ones are only upper bounds, and one is disputed. On the old cases, which are no test of the changes, it grew the metal in 19 of the 24 that did (RPBE in 4, and rev-vdW-DF2 in 2 if every adsorbate crowds every other), and wrongly in 3 of the 11 that didn't. It was off by 78 K (16%; +58 K) in 18 lowest reported temperatures of growth, against 47 K for guessing, and by 267 K (50%; +255 K) in 8 of decomposition, or 126 K (24%; +37 K) with graphite, against 86 K. Temperatures outside 50 to 650 °C count as those ends, and without graphite 9 of the 15 precursors didn't decompose below 650 °C. Most of the processes that grew the metal burn the ligands of Ru, Rh or Ir, and none confirms the model's growth from a chloride, or of a silicide or an aluminide.", "The model also missed our pass mark on published processes for Co, Cu, Ni, Pt, W and four nitrides, with no silicide or aluminide among them. They were listed beforehand, but the model was then changed after runs on closely related cycles, and a few weren't calculated. In rev-vdW-DF2 it grew the metal in 13 of 15 that did (7 if every adsorbate crowds every other, and 4 in RPBE), though two of those were only a Cu precursor's own decomposition. The count stayed at 13 until more of nitrogen's steps were added, which made it 14, but that came after these results had been seen, so the gain is no test. It grew the metal in just 2 of 12 more that had been set aside as poorer tests. It grew a conducting nitride in 2 of 10 that did, and only from 450 °C. Of 28 that gave an oxide, another nitride or nothing, it wrongly grew the conductor in 11 (4 with that crowding), and nothing in 14. With O₂ or O₃ as the only co-reactant, all 12 processes of Co, Cu, Ni and W really gave oxides, but it gave the metal in 7. It was off by a mean 122 K (23% of the absolute temperature; +89 K with its sign) in 11 lowest reported temperatures of growth, most of all on the nitrides, against 79 K for guessing their median. In 11 temperatures of decomposition, many only bounds and none on Cu or Ni, it was off by 264 K (51%; +264 K), or 135 K (26%; +84 K) with graphite, against 66 K. Those figures count as 650 °C the 2 that didn't grow below that, and the 7 that didn't decompose (1 with graphite).", "Against the tabulated enthalpies of 26 whole reactions of 12 precursors (halides, carbonyls and RuO₄), for each molecule of precursor, the mean absolute error was 1.57 eV (47% of the mean size) in rev-vdW-DF2, 1.59 (47%) in r²SCAN+rVV10, 1.94 (57%) in optB88-vdW and 1.76 (52%) in RPBE. Every one was too far uphill in every method, so the methods' spread doesn't show this error. VASP repeated three of them in all but RPBE, and was a further 0.05 to 0.36 eV uphill (2% to 13% of the error). In rev-vdW-DF2, 93 differences between them of over 0.3 eV (5.1 on average) were 15% off, and 95% had the right sign. So rev-vdW-DF2 missed our pass mark (0.5 eV and 15%). For 3 that burn two precursors' ligands, the mean absolute error was 5.53 eV (8.9% of the mean size) in rev-vdW-DF2, 4.46 (7.1%) in r²SCAN+rVV10, 5.67 (9.1%) in optB88-vdW and 4.88 (7.8%) in RPBE. So rev-vdW-DF2 missed our pass mark (the same).", "Against 15 barriers of small molecules on Ru, Rh, Ir and NiAl, derived from measurements (three are those of functionals that match molecular beams, one of them RPBE), the mean absolute error was 0.41 eV (46% of the mean size) in rev-vdW-DF2, 0.50 (55%) in r²SCAN+rVV10, 0.35 (39%) in optB88-vdW and 0.16 (18%) in RPBE. On average rev-vdW-DF2 put the 7 from the gas 0.56 eV (77%) too low, the 5 splittings on the surface 0.29 eV (31%) too low and the 3 recombinations 0.28 eV (22%) too high. In rev-vdW-DF2, 29 differences between them of over 0.2 eV (0.87 on average) were 58% off, and 86% had the right sign. So rev-vdW-DF2 missed our pass mark (0.2 eV and 25%, with differences under 50% off and 85% right in sign). RPBE met it. Trends between faces are barely tested. No measured case had a halogen, a precursor or a large ligand, or was on Mo or a silicide.", "Against 9 binding energies of H, O and small molecules on Ru, Rh and Ir, derived from measurements, the mean absolute error was 0.33 eV (29% of the mean size) in rev-vdW-DF2, 0.49 (43%) in r²SCAN+rVV10, 0.33 (29%) in optB88-vdW and 0.29 (25%) in RPBE. In rev-vdW-DF2, all of them were too strong. RPBE's error is mostly that of NH₃ and two alkanes, which it binds too weakly or not at all. In rev-vdW-DF2, 7 differences between them of over 0.2 eV (0.61 on average) were 25% off, and 100% had the right sign. So rev-vdW-DF2 missed our pass mark (0.2 eV and 25%, with differences under 50% off and 85% right in sign). Trends between faces are barely tested. No measured case had a halogen, a precursor or a large ligand, or was on Mo or a compound."], "this_network": {"fragments": 58, "steps": {"with a saddle": 84, "with no saddle on their lowest proposed path": 3, "with an estimated top": 4, "dropped, since a fragment of theirs falls apart by itself": 1}, "layers": 11}, "how_steps_are_given": "Each functional's list is the reaction energy and the barrier (electronic, in eV), and log10 of the rate constant per second at 200, 300 and 400 °C. All are for the bare face, and count from reactants that lie apart, so crowding changes them. A rate is the constant times each reactant's coverage, and a landing's is for one site at its dose's pressure. The bonds and the prefactor are rev-vdW-DF2's, and the prefactor goes with the electronic barrier at 300 °C. The lists of fastest steps rank only scissions, chosen transfers and desorption, and not additions or most other reverse steps, which may be faster.", "cycle": {"simulation": "rev-vdW-DF2's at 400 °C", "outcome": "no growth of W, with solid WC favoured", "route": "A closed route for one unit of film, which doesn't run at any useful rate. It's pieced together from the commonest steps in any of that simulation's cycles, with a preference for taking up a co-reactant and for ordinary by-products.", "net": {"reaction": "WCl6(g) + 3 CH3CH2OH(g) → W(s) + 3 CH3CHO(g) + 6 HCl(g)", "electronic energy, and free energy at 200, 300 and 400 °C with each gas at 1 bar, in eV": {"rev-vdW-DF2": [3.92, -0.39, -1.11, -1.85], "r²SCAN+rVV10": [4.23, -0.07, -0.8, -1.53], "optB88-vdW": [4.2, -0.1, -0.83, -1.56], "RPBE": [3.07, -1.23, -1.96, -2.69]}, "agreement": "The functionals agree on the sign at 300 °C, where they differ by up to 1.16 eV, or 99% of its mean size.", "by_other_methods": {"about": "Enthalpy at 298 K, partly from measurement. The gases and the solid's free atoms are in each method, in Gaussians, with rev-vdW-DF2's vibrations. The atoms condense by their elements' measured enthalpies of sublimation (CRC Handbook, 2000), and a compound forms from its elements in rev-vdW-DF2. It has no spin–orbit coupling, whose lowering of a heavy atom would put deposition further downhill. No rate or simulation uses it. Against the tabulated enthalpies of 12 reductions of gaseous halides and oxides by H₂, the mean absolute error was 0.46 eV (20% of the mean size) in ωB97M-V, 0.55 (23%) in ωB97M(2) and 0.35 (15%) in CCSD(T). So ωB97M-V missed our pass mark (0.5 eV and 15%). On the 26 reactions by which the slabs' methods were checked, the mean absolute error was 0.72 eV (21% of the mean size) in ωB97M-V, 0.85 (25%) in ωB97M(2) and 0.32 (9.4%) in CCSD(T). On the 3 that burn ligands, the mean absolute error was 1.68 eV (2.7% of the mean size) in ωB97M-V, 1.68 (2.7%) in ωB97M(2) and 0.32 (2.1%) in CCSD(T) (on the 1 that gave a value). No scored case had Rh or Ir.", "enthalpy_at_25_°C_eV": {"CCSD(T)": 2.05, "ωB97M-V": 1.75, "ωB97M(2)": 2.48}}}, "doses": [{"dose": "WCl6", "sum": "WCl6(g) → W(s) + 6 Cl*", "steps": [{"step": "WCl6(g) → WCl6*", "rev-vdW-DF2": [-3.15, 0.0, 3.6, 3.6, 3.5], "r²SCAN+rVV10": [-3.8, 0.0, 3.6, 3.6, 3.5], "optB88-vdW": [-3.18, 0.0, 3.6, 3.6, 3.5], "RPBE": [-1.64, 0.0, 3.6, 3.6, 3.5]}, {"step": "WCl6* → WCl5* + Cl*", "rev-vdW-DF2": [-3.97, 0.14, 11.3, 11.6, 11.7], "r²SCAN+rVV10": [-4.12, 0.13, 11.4, 11.7, 11.8], "optB88-vdW": [-3.73, 0.11, 11.7, 11.9, 12.0], "RPBE": [-3.22, 0.0, 13.0, 13.1, 13.0], "bonds_at_the_saddle": "W–Cl 3.34 Å", "log10_prefactor": 12.8}, {"step": "WCl5* → WCl4* + Cl*, with no saddle by assumption", "note": "Many starts of WCl5* fell apart as they relaxed on the learned potential PET-MAD, so the simulation lets it split and rejoin with no saddle, beside any path that has one. DFT didn't test that.", "reaction_energy_eV": {"rev-vdW-DF2": -0.87, "r²SCAN+rVV10": -0.96, "optB88-vdW": -0.84, "RPBE": -0.74}}, {"step": "WCl4* → WCl3* + Cl*", "note": "In DFT further bonds parted beyond its top.", "rev-vdW-DF2": [-0.52, 0.02, 12.6, 12.6, 12.6], "r²SCAN+rVV10": [-0.58, 0.0, 12.8, 12.8, 12.8], "optB88-vdW": [-0.53, 0.03, 12.5, 12.5, 12.6], "RPBE": [-0.84, 0.07, 12.1, 12.2, 12.3], "bonds_at_the_saddle": "W–Cl 2.79 Å", "log10_prefactor": 12.8}, {"step": "WCl3* → WCl2* + Cl*", "rev-vdW-DF2": [-0.89, 0.41, 8.5, 9.3, 9.8], "r²SCAN+rVV10": [-1.0, 0.43, 8.3, 9.1, 9.6], "optB88-vdW": [-0.84, 0.41, 8.5, 9.3, 9.8], "RPBE": [-0.68, 0.56, 6.9, 7.9, 8.6], "bonds_at_the_saddle": "W–Cl 2.46 Å", "log10_prefactor": 12.8}, {"step": "WCl2* → WCl* + Cl*", "rev-vdW-DF2": [0.08, 0.74, 5.3, 6.7, 7.7], "r²SCAN+rVV10": [-0.05, 0.8, 4.7, 6.2, 7.3], "optB88-vdW": [0.09, 0.75, 5.3, 6.7, 7.7], "RPBE": [-0.1, 0.79, 4.8, 6.3, 7.3], "bonds_at_the_saddle": "W–Cl 3.09 Å", "log10_prefactor": 13.2}, {"step": "WCl* → W* + Cl*", "rev-vdW-DF2": [-0.03, 0.47, 7.5, 8.4, 9.0], "r²SCAN+rVV10": [-0.03, 0.55, 6.6, 7.6, 8.3], "optB88-vdW": [0.03, 0.49, 7.3, 8.2, 8.8], "RPBE": [0.32, 0.77, 4.3, 5.7, 6.7], "bonds_at_the_saddle": "W–Cl 2.92 Å", "log10_prefactor": 12.5}, {"step": "W* → W(s)", "reaction_energy_eV": {"rev-vdW-DF2": -1.3, "r²SCAN+rVV10": -1.36, "optB88-vdW": -1.22, "RPBE": -1.2}}]}, {"dose": "CH3CH2OH", "sum": "3 CH3CH2OH(g) + 6 Cl* → 3 CH3CHO(g) + 6 HCl(g)", "steps": [{"step": "CH3CH2OH(g) → CH3CH2OH*", "times": "3", "rev-vdW-DF2": [-0.97, 0.0, 5.1, 5.0, 5.0], "r²SCAN+rVV10": [-1.13, 0.0, 5.1, 5.0, 5.0], "optB88-vdW": [-1.01, 0.0, 5.1, 5.0, 5.0], "RPBE": [-0.27, 0.0, 4.0, 3.7, 3.5]}, {"step": "CH3CH2OH* → CH3CH2O* + H*", "times": "3", "rev-vdW-DF2": [-1.52, 0.31, 10.9, 11.2, 11.4], "r²SCAN+rVV10": [-1.72, 0.31, 11.0, 11.3, 11.5], "optB88-vdW": [-1.5, 0.36, 10.4, 10.8, 11.1], "RPBE": [-1.25, 0.45, 9.4, 10.0, 10.4], "bonds_at_the_saddle": "O–H 1.20 Å", "log10_prefactor": 13.9}, {"step": "CH3CH2O* → CH3CHO* + H*", "times": "3", "rev-vdW-DF2": [-0.3, 0.82, 5.7, 7.0, 7.9], "r²SCAN+rVV10": [-0.48, 0.8, 5.9, 7.1, 8.0], "optB88-vdW": [-0.16, 0.92, 4.6, 6.1, 7.1], "RPBE": [-0.2, 0.93, 4.6, 6.0, 7.0], "bonds_at_the_saddle": "C–H 1.55 Å", "log10_prefactor": 14.2}, {"step": "CH3CHO* → CH3CHO(g)", "times": "3", "rev-vdW-DF2": [2.22, 2.22, -5.3, -1.3, 1.5], "r²SCAN+rVV10": [2.58, 2.58, -9.2, -4.5, -1.2], "optB88-vdW": [2.15, 2.15, -4.6, -0.7, 2.0], "RPBE": [1.23, 1.23, 5.2, 7.4, 8.9], "log10_prefactor": 18.2}, {"step": "Cl* + H* → HCl*", "times": "6", "rev-vdW-DF2": [2.37, 2.38, -10.8, -6.2, -2.9], "r²SCAN+rVV10": [2.64, 2.66, -13.6, -8.5, -4.9], "optB88-vdW": [2.32, 2.33, -10.2, -5.7, -2.5], "RPBE": [2.18, 2.19, -8.7, -4.5, -1.5], "bonds_at_the_saddle": "Cl–H 1.32 Å", "log10_prefactor": 14.8}, {"step": "HCl* → HCl(g)", "times": "6", "rev-vdW-DF2": [0.34, 0.34, 10.9, 11.4, 11.7], "r²SCAN+rVV10": [0.43, 0.43, 10.0, 10.6, 11.1], "optB88-vdW": [0.35, 0.35, 10.8, 11.3, 11.6], "RPBE": [-0.07, 0.0, 13.0, 13.1, 13.1], "log10_prefactor": 14.4}]}]}, "competing_reactions": {"fastest_steps_of_each_reactant_and_ligand": {"WCl6*": [{"step": "WCl6* → WCl4* + 2 Cl*, with no saddle by assumption", "note": "Many starts of WCl6* fell apart as they relaxed on the learned potential PET-MAD, so the simulation lets it split and rejoin with no saddle, beside any path that has one. DFT didn't test that.", "reaction_energy_eV": {"rev-vdW-DF2": -4.83, "r²SCAN+rVV10": -5.08, "optB88-vdW": -4.57, "RPBE": -3.95}}, {"step": "WCl6* → WCl5* + Cl*", "values": "as above"}, {"step": "WCl6* + H* → WCl5* + HCl*", "note": "Its top isn't a converged saddle, but is held where a learned potential's was. In DFT further bonds parted beyond its top.", "rev-vdW-DF2": [-1.59, 7.3, 8.2, 8.9], "r²SCAN+rVV10": [-1.48, 0.39, 8.5, 9.2, 9.8], "optB88-vdW": [-1.42, 0.52, 7.1, 8.1, 8.8], "RPBE": [-1.04, 0.42, 8.2, 9.0, 9.6], "log10_prefactor": 12.7}, {"step": "WCl6* → WCl6(g)", "rev-vdW-DF2": [3.15, 3.15, -17.0, -11.4, -7.4], "r²SCAN+rVV10": [3.8, 3.8, -24.0, -17.1, -12.3], "optB88-vdW": [3.18, 3.18, -17.4, -11.7, -7.7], "RPBE": [1.64, 1.64, -1.0, 1.9, 3.8], "log10_prefactor": 16.3}], "CH3CH2OH*": [{"step": "CH3CH2OH* → CH3CH2O* + H*", "values": "as above"}, {"step": "CH3CH2OH* → CH3CH2OH(g)", "rev-vdW-DF2": [0.97, 0.97, 6.6, 8.3, 9.4], "r²SCAN+rVV10": [1.13, 1.13, 4.9, 6.8, 8.1], "optB88-vdW": [1.01, 1.01, 6.2, 7.9, 9.1], "RPBE": [0.27, 0.27, 13.0, 13.1, 13.1], "log10_prefactor": 16.8}, {"step": "CH3CH2OH* → CH3CHOH* + H*", "rev-vdW-DF2": [-0.52, 0.66, 6.6, 7.6, 8.3], "r²SCAN+rVV10": [-0.7, 0.66, 6.7, 7.6, 8.3], "optB88-vdW": [-0.41, 0.76, 5.6, 6.7, 7.5], "RPBE": [-0.24, 0.86, 4.5, 5.9, 6.8], "bonds_at_the_saddle": "C–H 1.49 Å", "log10_prefactor": 13.4}]}, "the_precursor_alone": {"about": "One dose and purge of the precursor on the clean face at 400 °C, in rev-vdW-DF2's simulation.", "gases_given_off_less_taken_up_per_nm2": {"WCl6(g)": -16, "WCl5(g)": 14, "Cl2(g)": 6.8, "WCl4(g)": 0.17}, "left_on_each_nm2": {"Cl*": 10}, "doubt": "For its gases to leave at 400 °C, the model's crowding has to weaken their binding: WCl5's by at least 3.1 eV and Cl2's by at least 3.4 eV. On a real face they may stay, or react in another way.", "one_of_its_routes": "WCl6(g) → WCl5(g) + 1/2 Cl2(g)", "steps": [{"step": "WCl6(g) → WCl6*", "values": "as above"}, {"step": "WCl6* → WCl5* + Cl*", "values": "as above"}, {"step": "WCl5* → WCl5(g)", "rev-vdW-DF2": [5.7, 5.7, -41.7, -31.3, -24.0], "r²SCAN+rVV10": [6.14, 6.14, -46.4, -35.2, -27.3], "optB88-vdW": [5.54, 5.54, -40.0, -29.9, -22.8], "RPBE": [3.6, 3.6, -19.3, -12.8, -8.3], "log10_prefactor": 18.8}, {"step": "2 Cl* → Cl2(g)", "times": "1/2", "note": "No minimum was found for Cl2*, whose pieces stand for it.", "rev-vdW-DF2": [5.7, 5.7, -43.9, -33.5, -26.2], "r²SCAN+rVV10": [6.27, 6.27, -50.1, -38.6, -30.5], "optB88-vdW": [5.64, 5.64, -43.4, -33.0, -25.8], "RPBE": [4.76, 4.76, -34.0, -25.3, -19.2], "log10_prefactor": 16.6}]}, "by_thermodynamics": {"about": "Each reactant's most favourable overall reaction by itself or with the film, whatever its rate, among the calculated solids and this network's gases, by rev-vdW-DF2's free energy at 300 °C.", "WCl6": {"reaction": "W(s) + WCl6(g) → 2 WCl3(s)", "electronic energy, and free energy at 200, 300 and 400 °C with each gas at 1 bar, in eV": {"rev-vdW-DF2": [-1.17, -0.21, -0.03, 0.16], "r²SCAN+rVV10": [-1.44, -0.48, -0.29, -0.11], "optB88-vdW": [-1.47, -0.32, -0.14], "RPBE": [0.65, 1.61, 1.8, 1.98]}}, "CH3CH2OH": {"reaction": "2.362 W(s) + CH3CH2OH(g) → 0.02128 W17O47(s) + 2 WC(s) + 3 H2(g)", "electronic energy, and free energy at 200, 300 and 400 °C with each gas at 1 bar, in eV": {"rev-vdW-DF2": [-1.23, -2.7, -2.87, -3.05], "r²SCAN+rVV10": [-1.01, -2.49, -2.66, -2.83], "optB88-vdW": [-1.32, -2.79, -2.96, -3.14], "RPBE": [-0.2, -1.67, -1.84, -2.02]}, "agreement": "The functionals agree on the sign at 300 °C, where they differ by up to 1.12 eV, or 43% of its mean size."}}, "decomposition_in_the_gas": {"method": "Single points in Gaussian bases in our DFT code, on PBE0-D3(BJ) structures, for the single steps that a search with the learned potential OrbMol-v2 found likeliest. Saddles have transition-state theory's rates, and bonds that break without one a ceiling, from rejoining at every collision. The rates are for 10 Pa of the vapour in 100 Pa of N2, and are forward ones alone, so less is lost where the products rejoin. Surfaces, chains and routes of several steps aren't counted, and can be far faster. Against 5 measured rates of silanes' and aluminium alkyls' eliminations at high pressure, the rates were off by a mean factor of 18.1 in ωB97M-V, 19.8 in PBE0-D3(BJ) and 86.0 in r²SCAN-D4. As free-energy barriers, in ωB97M-V, 8 differences between them of over 0.2 eV (0.68 on average) were 29% off, and 100% had the right sign. So ωB97M-V missed our pass mark (tenfold, with differences under 50% off and 85% right in sign). No transition metal's rate was checked, nor the slowing at low pressure. These rates aren't in the simulation.", "WCl6": {"fastest_at_400_°C": "WCl6 → WCl5 + Cl", "log10 of a ceiling on the calculated channels' forward rate per second at 200, 300 and 400 °C": {"ωB97M-V": [-2.4, 0.5, 2.3], "PBE0-D3(BJ)": [-5.5, -1.7, 0.7], "r²SCAN-D4": [-8.5, -4.0, -1.0], "ωB97M(2)": [-4.7, -1.1, 1.1], "CCSD(T)": [-3.7, -0.4, 1.6]}}, "CH3CH2OH": {"fastest_at_400_°C": "CH3CH2OH → C2H4 + H2O", "log10 of the calculated channels' forward rate per second at 200, 300 and 400 °C": {"ωB97M-V": [-16.4, -11.2, -7.5], "PBE0-D3(BJ)": [-16.1, -10.9, -7.2], "r²SCAN-D4": [-14.7, -9.7, -6.2], "ωB97M(2)": [-16.9, -11.6, -7.8], "CCSD(T)": [-17.1, -11.8, -7.9]}}}}, "simulated_growth": {"about": "Simulated every 25 °C. Growth is the metal's atoms a nm² in the last cycle, and counts from 0.15. It's unlimited, as in chemical vapour deposition, if it's over 30 or if a dose of the precursor by itself still deposits over a quarter as much after 200 to 1,900 s of it, on the shared steps, which lack any traps or routes that this cycle's add. That deposit may then still be changing, by tenfold or more. What one reactant deposits otherwise is named at about that share, and etching is a net loss of the metal. Such rates assume an endless supply of gas. Self-limited growth needn't be saturated, since the cycle may clear the residues that stop a reactant by itself. A window is where growth is self-limited, the metal's share of the deposit is within 9 at.% of the film's, the precursor doesn't go on depositing with its residues, and no foreign solid is named. One is named only if it's favoured at the end of every dose (in unlimited growth, of the precursor's), among the elements and the incomplete set of compounds, nearly all binary, that were calculated. The face also has to hold over one atom a nm² of each of its foreign elements, even if only in whole ligands, so a solid may be favoured within a window too. Of several, the one that gains most for each of its atoms is named, though another may be more stable. All four functionals put every checked deposition from a halide, a carbonyl or RuO4 too far uphill, by about half of its enthalpy's mean size, so a lack of growth, or etching, may be false even where they agree.", "doubt": "WCl5 leaves as fast as its vapour pressure in the model allows at 50 °C in optB88-vdW. That rate is an upper bound, and the pressure can be several powers of ten off, so any etching, onset or end of growth there is unsure. Up to 400 °C the film is etched as WCl5 in only some functionals (400 °C in RPBE), so that may be their error.", "rev-vdW-DF2": {"outcomes": {"50 to 150 °C": "no growth of W, with solid WCl4 favoured", "175 to 275 °C": "no growth of W, with solid WCl3 favoured", "300 to 350 °C": "no growth of W", "375 to 425 °C": "no growth of W, with solid WC favoured", "450 to 650 °C": "no growth of W, with solid C favoured"}, "°C": [100, 150, 200, 250, 300, 350, 400], "W in a cycle": [0, 0, 0, 0, 0, 0, 0], "W from the precursor alone": [0, 0, 0, 0, 0, 0, 0], "at_400_°C_where_the_cycles_give_no_growth": {"left_on_each_nm2": {"Cl*": 7.3, "C2*": 2.1, "O*": 0.16}, "most_limiting_step": "None was confirmed. Making Cl* + H* → HCl* ten times faster both ways raises the growth a few cycles later from -0.00057 to 0.00096, the most of 27 tried that pile up no residue, but that gain fades. Over the last 20 of 200 more cycles the mean growth is -2.6e-07 with that haste, and -0.00014 without. No other step was followed so long."}}, "r²SCAN+rVV10": {"outcomes": {"50 to 150 °C": "no growth of W, with solid WCl4 favoured", "175 to 250 °C": "no growth of W, with solid WCl3 favoured", "275 to 350 °C": "no growth of W, with solid WCl2 favoured", "375 to 400 °C": "no growth of W", "425 °C": "no growth of W, with solid WC favoured", "450 to 650 °C": "no growth of W, with solid C favoured"}, "°C": [100, 150, 200, 250, 300, 350, 400], "W in a cycle": [0, 0, 0, 0, 0, 0, 0], "W from the precursor alone": [0, 0, 0, 0, 0, 0, 0], "at_400_°C_where_the_cycles_give_no_growth": {"left_on_each_nm2": {"Cl*": 10}}}, "optB88-vdW": {"outcomes": {"50 to 175 °C": "no growth of W, with solid WCl4 favoured", "200 to 275 °C": "no growth of W, with solid WCl3 favoured", "300 to 325 °C": "no growth of W, with solid WCl2 favoured", "350 to 425 °C": "no growth of W", "450 to 650 °C": "no growth of W, with solid C favoured"}, "°C": [100, 150, 200, 250, 300, 350, 400], "W in a cycle": [0, 0, 0, 0, 0, 0, 0], "W from the precursor alone": [0, 0, 0, 0, 0, 0, 0], "at_400_°C_where_the_cycles_give_no_growth": {"left_on_each_nm2": {"Cl*": 10, "C2*": 0.077}}}, "RPBE": {"outcomes": {"50 to 200 °C": "no growth of W, with solid WCl2 favoured", "225 to 350 °C": "no growth of W", "375 to 575 °C": "etching, with solid WC favoured", "600 to 650 °C": "no growth of W, with solid C favoured"}, "°C": [100, 150, 200, 250, 300, 350, 400], "W in a cycle": [0, 0, 0, 0, 0, -0.12, -0.34], "W from the precursor alone": [0, 0, 0, 0, 0, -0.012, -0.24], "still_changing_in_the_last_cycle": "450 to 650 °C", "at_350_°C_where_the_cycles_give_no_growth": {"left_on_each_nm2": {"Cl*": 8.2, "C2*": 0.23}}}, "rev-vdW-DF2, if every adsorbate crowds every other": {"50 to 150 °C": "no growth of W, with solid WCl4 favoured", "175 to 275 °C": "no growth of W, with solid WCl3 favoured", "300 to 500 °C": "no growth of W", "525 to 650 °C": "no growth of W, with solid WC favoured"}, "rev-vdW-DF2, if a metal atom can join or leave the film with one halogen, as at a kink": {"50 to 150 °C": "no growth of W, with solid WCl4 favoured", "175 to 275 °C": "no growth of W, with solid WCl3 favoured", "300 to 350 °C": "no growth of W", "375 to 400 °C": "no growth of W, with solid WC favoured", "425 to 650 °C": "no growth of W, with solid C favoured"}}, "one_simulated_cycle": {"about": "Cycle 100 of rev-vdW-DF2's simulation at 400 °C, on each nm². Only the largest amounts are given.", "doses": [{"dose": "WCl6", "gases_given_off_less_taken_up": {"WCl6(g)": -13, "WCl5(g)": 13, "Cl2(g)": 6.4, "WOCl4(g)": 0.017, "WCl4(g)": 0.011}, "left_after_its_purge": {"Cl*": 7.4, "C2*": 2.0, "O*": 0.14}}, {"dose": "CH3CH2OH", "gases_given_off_less_taken_up": {"H2(g)": 0.12, "CH3CH2OH(g)": -0.12, "CH3CHO(g)": 0.1, "HCl(g)": 0.078}, "left_after_its_purge": {"Cl*": 7.3, "C2*": 2.1, "O*": 0.16}}], "atoms_still_piling_up_in_each_cycle": {"C": 0.039}}, "simulated_window_up_to_400_°C": {"rev-vdW-DF2": "none", "r²SCAN+rVV10": "none", "optB88-vdW": "none", "RPBE": "none", "agreement": "No functional has one.", "rev-vdW-DF2, if every adsorbate crowds every other": "none", "rev-vdW-DF2, if a metal atom can join or leave the film with one halogen, as at a kink": "none"}}